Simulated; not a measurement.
{"fragment": "SiHCl2", "formula": "SiHCl2", "covered_by": "CO*, 12 in the cell, or 9.7 a nm²", "face": "tetragonal MoSi₂(112)", "about": "Part of a network of reactions for the thermal atomic layer deposition of MoSi2 on itself. The slab was cut from the crystal at rev-vdW-DF2's lattice (a = 3.215, c = 7.867 Å), and is 8.3 Å thick, with its lowest 57% of atoms held and Si outermost. In rev-vdW-DF2 it had the lowest surface energy of 19 endings of 9 low-index faces that aren't polar, each in its smallest cell, at chemical potentials midway between those of the film's equilibria with its two neighbouring solids. In rev-vdW-DF2's tests of this slab with Cl, CO and an adatom, a finer k-mesh than the energies' moved an energy of adsorption by up to 0.02 eV (1.8%), a wider cell (where the site was the same) by 0.03 eV (2.3%), and more held layers by 0.09 eV (7.4%), where the percentages are of those energies' mean size. Its outer atoms shift off their symmetric places, in patterns that lie within 0.02 eV a cell of one another. The film is taken to be this form of the crystal, though it may grow in another, or be amorphous.", "method": "Plane-wave PAW DFT in our DFT code. rev-vdW-DF2 made the structures and vibrations, from starts that learned potentials proposed, and r²SCAN+rVV10, optB88-vdW and RPBE are single points on those structures. optB88-vdW is close kin to rev-vdW-DF2, so their agreement shows little. RPBE has no dispersion, so it binds large fragments too weakly, to the slab and to each other. A star marks what is adsorbed. Energies are electronic, with no zero-point energy unless they say so. PET-MAD ran with D3 dispersion. The slab is Mo24Si60, with its lowest 48 atoms held, in a cell of 1.24 nm² by 25 Å, with a dipole correction. Its k-mesh is 2×2 shifted for structures and 3×3 for energies, which are extrapolated from a Gaussian smearing of 0.2 eV. Each energy had a search for lower electronic states. rev-vdW-DF2's also tested for a magnet, and the other methods have spin only where it found one. In a bond or a structure the slab's atoms are marked (s) and the layer's (l), and z is from the slab's highest atom under the layer alone. Atoms count as bonded within 1.22 times the sum of their covalent radii plus 0.1 Å, and hollows of different stacking aren't told apart. Wavenumbers are with the slab held still, so by the reduced mass the stretch of a bond to one of its atoms is too low, by up to about half where that atom is much the lighter. The layer is held still too, so the stretch of a heavy atom's bond to one of its light atoms can be several times too low. The layer's copies are spectators, and whatever the equation names is added to them. Every structure has that same count, which stay whole on the slab but are arranged anew, and its energy is taken against the layer alone, as its own search arranged it, which needn't be the lowest way. What is added can squeeze the spectators into the rest of a small cell, which can cost more than on a wide face at this coverage. Only a metal atom that is added, bare or in a complex, may bond to spectators, and not if one of its ligands is their like. Any other bond to one counts as another species, and so as another step. Whether such a layer would form, or last at a process's temperature, isn't tested here.", "the_layer_alone_in_rev-vdW-DF2": {"copies_by_their_bonds": {"C to 2 Si": 5, "C to 1 Mo": 3, "C to 1 Mo and 1 Si": 2, "C to 2 Si; O to 1 Si": 1, "C to 1 Si": 1}, "it_rebuilds_the_face": "It moves atoms of the slab by up to about 1.7 Å."}, "known_errors": ["Against 9 binding energies of H, O and small molecules on Ru, Rh and Ir, derived from measurements, the mean absolute error was 0.33 eV (29% of the mean size) in rev-vdW-DF2, 0.49 (43%) in r²SCAN+rVV10, 0.33 (29%) in optB88-vdW and 0.29 (25%) in RPBE. In rev-vdW-DF2, all of them were too strong. RPBE's error is mostly that of NH₃ and two alkanes, which it binds too weakly or not at all. In rev-vdW-DF2, 7 differences between them of over 0.2 eV (0.61 on average) were 25% off, and 100% had the right sign. So rev-vdW-DF2 missed our pass mark (0.2 eV and 25%, with differences under 50% off and 85% right in sign). Trends between faces are barely tested. No measured case had a halogen, a precursor or a large ligand, or was on Mo or a compound.", "That check is of clean faces. Among spectators only two values were checked, water's binding among O on Ru and CO's barrier to burning among O on Rh (with 0.44 of a layer, against the measured 0.5), and the mean absolute error was 0.18 eV (20% of the mean size) in rev-vdW-DF2, 0.33 (37%) in r²SCAN+rVV10, 0.18 (21%) in optB88-vdW and 0.27 (30%) in RPBE. These are too few for a pass.", "A lower arrangement may exist. A fragment that is no step's reactant has seldom had such a start.", "Of 161 random states and tops on covered faces, a search twice as long from another seed found one lower by over 0.1 eV for 29 (18%), by 1.12 eV at most, and only a higher one for 25. It found one for 1 of the 2 that had none.", "In 14 random cases with no spin in the narrower cells, VASP's r²SCAN+rVV10 gave the saddles' heights over their two ends within 0.008 eV of this program's on average (1.0% of their mean size), and 0.04 eV at worst."], "search": "The learned potential PET-MAD relaxed 124 starts, and then 64 changes to the lowest. Some were set aside, as it bonded to a spectator (27 starts); two spectators came within bonding distance (22 starts); it broke up (3 starts); a spectator rose out of contact with the slab (2 starts); one of the slab's atoms left its site (2 starts). Another learned potential relaxed the lowest again. DFT relaxed 4 of the proposed structures.", "reaction": "2 HCl(g) + SiH4(g) → SiHCl2* + 2.5 H2(g)", "its_energy_eV": {"covered": {"r²SCAN+rVV10": -2.42, "optB88-vdW": -2.54, "RPBE": -0.71, "signs": "agree"}, "clean": {"rev-vdW-DF2": -2.61, "r²SCAN+rVV10": -2.74, "optB88-vdW": -2.72, "RPBE": -1.91}}, "rise_from_the_clean_face_eV": {"r²SCAN+rVV10": 0.32, "optB88-vdW": 0.19, "RPBE": 1.2, "signs": "agree"}, "in_rev-vdW-DF2": {"bonded": "Si to 1 Si", "bonded_on_the_clean_face": "Si to 1 Si", "bonds_to_the_slab_Å": {"Si2–Si(s)": [2.39]}, "own_bonds_Å": {"Cl1–Si2": 2.05, "Si2–H3": 1.49, "Si2–Cl4": 2.08}, "bader_charge_e": -0.02, "bader_charges_e": {"Cl1": -0.71, "Si2": 2.02, "H3": -0.61, "Cl4": -0.73}, "work_function_eV": {"the_layer_alone": 6.0, "with_it": 5.73}, "wavenumbers_cm-1": "40 54 70 108 112 196 287 496 553 698 772 2173", "to_the_nearest_spectators_Å": ["Cl4–O(l) 3.13", "Cl4–O(l) 3.22", "Si2–O(l) 3.25"], "structure_Å": "Cl1 0.00 0.00 3.70; Si2 -1.61 -0.92 2.84; H3 -2.07 -1.99 3.77; Cl4 -3.17 0.45 2.69; Si(s) -1.16 -1.76 0.65; O(l) -5.62 2.05 1.59; O(l) -5.83 -0.91 1.48; O(l) -1.46 -3.47 0.82"}, "doubts": ["Some of these results are doubtful; see the notes after them."], "notes_on_the_results": {"doubts": ["SiHCl2*, with the layer, moves an atom of the slab by about 2.19 Å, so it doesn't simply lie on the face as that was cut.", "In rev-vdW-DF2 2 of 4 starts of SiHCl2* didn't stay as they were. The lowest of those moved an atom of the surface by 2.9 Å, 0.40 eV below the given state, which may be short-lived.", "In rev-vdW-DF2 1 of 5 starts of SiHCl2* on the clean face didn't stay as they were. The lowest of those became SiHCl* + Cl*, 0.03 eV below the given state, which may be short-lived."]}, "run_times": ["a search for a fragment's layers with the learned potential PET-MAD (128 atoms): 5,764 s on 16 vCPUs (AMD EPYC).", "anneals by molecular dynamics, and relaxations with a learned potential, and not DFT (108 atoms): 107 s on one shared H100.", "relaxations with a learned potential, and not DFT, 2 runs (108 to 112 atoms): 1 to 2 s each on one shared H100.", "rev-vdW-DF2 relaxation of a slab in our DFT code, 9 runs (108 to 112 atoms): 116 to 293 s each on 16 vCPUs (AMD EPYC, Intel Xeon).", "rev-vdW-DF2 single point on a slab in our DFT code, with a search for lower electronic states, 3 runs (108 to 112 atoms): 59 to 365 s each on 16 vCPUs (AMD EPYC, Intel Xeon).", "a search for a fragment's poses with the learned potential PET-MAD (88 atoms): 485 s on 16 vCPUs (AMD EPYC).", "a search for a fragment's poses among spectators with the learned potential PET-MAD (112 atoms): 1,332 s on 16 vCPUs (Intel Xeon).", "r²SCAN+rVV10 single point on a slab in our DFT code, with a search for lower electronic states, 2 runs (108 to 112 atoms): 187 to 199 s each on 16 vCPUs (AMD EPYC, Intel Xeon).", "optB88-vdW single point on a slab in our DFT code, with a search for lower electronic states, 2 runs (108 to 112 atoms): 57 to 62 s each on 16 vCPUs (AMD EPYC, Intel Xeon).", "RPBE single point on a slab in our DFT code, with a search for lower electronic states, 2 runs (108 to 112 atoms): 41 to 50 s each on 16 vCPUs (AMD EPYC).", "rev-vdW-DF2 force constants of an adsorbate by finite differences in our DFT code (112 atoms): 847 s on 16 vCPUs (Intel Xeon)."]}